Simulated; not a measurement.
{"formula": "Ca4N2Te", "space_group": "Cmcm", "property": "large polarons", "method": {"name": "r²SCAN, by Fröhlich's model and Feynman's solution of it, from the band masses, the Born charges and the vibrations at Γ", "program": "dft", "known_error": "In our tests on six simple semiconductors and halides, the electrons' coupling lay within 20% of the value that follows from measurements in five (listed by Devreese, arXiv:cond-mat/0004497) and was half of it in CuCl (whose measured phonon we took from memory), and holes, edges of d or f bands and compounds of Pb, Bi or Po weren't tested."}, "notes": ["The values leave out spin–orbit coupling."], "caution": "Some of these results are doubtful; see the notes after them.", "structure": {"cell": {"a": 3.84, "b": 12.385, "c": 12.521}, "sites": [["Ca", "4a", 0, 0, 0], ["Ca", "4c", 0, 0.4212, 0.25], ["Ca", "8f", 0, 0.2596, 0.5946], ["N", "8f", 0, 0.3607, 0.0674], ["Te", "4c", 0, 0.1109, 0.25]], "relaxed_in": "r²SCAN", "starting_structure": "a calculated one from the Alexandria database"}, "values": {"electron_frohlich_coupling": null, "electron_polaron_binding_meV": null, "electron_polaron_mass_m_e": null, "hole_frohlich_coupling": null, "hole_polaron_binding_meV": null, "hole_polaron_mass_m_e": null, "mean_longitudinal_polar_phonon_meV": null}, "ground_state": {"method": "r²SCAN", "program": "dft", "energy_above_hull_meV_per_atom": 103, "magnetic_order": "none"}, "notes_on_the_results": {"notes": ["A vibration at Γ is imaginary, at 58i cm⁻¹, so the crystal would distort. That vibration's kinetic energy is 85% Ca and 14% N. The model can't be solved with that vibration. ε∞, which doesn't depend on the vibrations, is 6.51.", "The remaining notes are on the crystal's structure and ground state.", "Without spin–orbit coupling, a narrow gap in r²SCAN of a compound of Sb, Te, Hg or Tl can be too wide as well as too narrow."]}, "run_times": {"this_property": ["r²SCAN DFPT Γ-point phonons, permittivity and Born charges with their ground state (14 atoms, 80 k-points, further k-points of its own for the field's response): 2.8 min on 16 vCPUs (Intel Xeon).", "r²SCAN single point with band energies, 2 runs (14 atoms, 40 k-points, bands at 56 k-points): 7 to 13 s each on 16 vCPUs (Intel Xeon).", "r²SCAN single point with band energies (14 atoms, 40 k-points, bands at 7 k-points): 14 s on 4 vCPUs (Intel Xeon).", "Together these used 52 vCPU-minutes."]}}